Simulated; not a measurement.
{"material": "amorphous SiO₂/largely crystalline HfO₂ with an oxide layer of Sr, at 10.9×10¹⁴ cations/cm²", "family": "thinner and thicker dipole layers between amorphous silica and largely crystalline hafnia", "design": {"dopant": "Sr", "codopant": null, "share": 50, "cations": 12}, "added_cations_1e14_per_cm2": {"Sr": 10.88}, "method": "Learned potentials made this structure. NEP89 quenched the two films, and PET-MAD relaxed them, and then, with every mass set to 25 u, melted the middle of the stack at 5000 K, held it at 3200 K for 4.5 ps, cooled it to 1400 K in 9 ps and then to 100 K, and relaxed it. r²SCAN at 500 eV (PAW, Γ point, dipole correction) then relaxed it for up to 12 steps, towards 0.12 eV/Å. Atoms tagged 0 stayed where the potentials put them, and those tagged 2 moved as one body. The undoped stacks' and crystalline oxides' values were calculated beforehand in the DFT code, with the same PAW files. A threshold shift is the vacuum step of a blank, which is the same stack with a layer of HfO₂, less this stack's. The blank's layer has as many cations as this one. What HSE06 adds to the blank is taken from a blank with eight. No cell was tested for whether bonds still join the silica to the hafnia.", "check_against_measurements": "At this dose the method failed its check. With La, Al and Y, mean shifts from the blank were 0.37 V off, where predicting no shift gives 0.29, though the three came out in the measured order. From the stack with no layer, which wasn't the check's zero, they were 0.20 V off. The measured values were interpolated or scaled from other doses, and the other elements and quantities are unchecked at this one. Measured with Sr alone, in other stacks: the most negative of five caps of unknown dose (Kirsch et al., Applied Physics Letters, 2008), whose shifts were 0.25 to 0.6 V in size (Sivasubramani et al., VLSI Symposium 2007).", "limits": "There is no silicon channel, gate metal or fixed charge, and the layer was put at the interface by hand. The potentials have no explicit long-range electrostatics. PET-MAD's energies favour large dipoles more than r²SCAN's do, so it probably exaggerates differences between layers. The slab's free faces can set its gap. The melt's height is fixed by an assumed volume for each oxide, which the added thickness mostly repeats.", "note": "This is one small glass. Its step scatters from glass to glass by 0.6 to 1.2 V, depending on the layer, so only the mean of many is a prediction. A state's shares are as the DFT code divides it among the atoms, and another division would give other shares.", "zero_of_the_shifts": "The blank only adds HfO₂ to HfO₂, which should shift nothing, yet its vacuum step lies 0.41 ± 0.05 V from that of the stack with no layer, for an unknown cause. So the zero of these shifts is unsure by about that much, and those from the blank were mostly more negative than the measured ones.", "threshold_shift_of_all_cells_V": {"mean": -1.608, "standard_error": 0.092, "cells": 128, "mean_from_the_stack_with_no_layer": -1.198}, "r2SCAN": {"vacuum_step_hafnia_less_silica_eV": -1.167, "slab_gap_eV": 3.462, "highest_filled_state_shares": {"Si": 0.0, "O": 0.94, "Hf": 0.03, "Sr": 0.02}, "lowest_empty_state_shares": {"Si": 0.0, "O": 0.39, "Hf": 0.6, "Sr": 0.0}, "threshold_shift_V": -0.491, "largest_force_left_eV_per_angstrom": 0.1, "dopants": {"Sr": {"effective_coordination_number": 5.13, "oxygen_bond_angstrom": 2.526, "share_of_its_oxygens_on_Si": 0.43, "share_of_its_oxygens_on_Hf": 0.57}}, "Si_O_Si_bridges": 42, "oxygens_on_one_Si": 12, "O_O_bonds": 0}, "structure_from_the_learned_potentials": {"cell_angstrom": [10.5, 10.5, 30.0], "elements": "Si O Si Si Si O O O O Si O O Si O O O O O Si O O Si O O Si Si O Si O Si O O O O Si O O Si O Si O O O Si Si O Si Si Si O Si O O O Si O O O O O O O O Si O O O O O Si O O Hf O Hf O O O O O O Hf O O O Hf Hf O Hf O O Hf Hf Hf O O Hf O Hf O O Hf Hf Hf O Hf O O O Hf O O Hf Hf Hf O O O O O O Hf O O Hf O O O O O O O O O O Hf O O Hf Hf O O O O O Sr O O O Sr Sr Sr O Sr O O Sr O Sr O O Sr Sr Sr O Sr Sr O", "tags": "000010011100010000011100110110011101101110000110110000111001101111001000221212122212212122222111211121122122221122122121122111222221111112111111111111111111111111111111", "positions_angstrom": [[8.664, 9.329, 6.086], [10.185, 8.838, 6.025], [7.684, 6.596, 5.939], [7.259, 2.282, 8.365], [8.535, 8.021, 15.144], [2.057, 10.131, 6.007], [5.978, 1.662, 7.571], [1.855, 6.675, 11.362], [6.102, 3.354, 12.302], [2.778, 2.364, 8.945], [9.453, 3.037, 5.092], [3.985, 9.291, 7.482], [4.941, 5.082, 6.112], [10.015, 10.231, 9.58], [10.035, 4.465, 7.341], [1.264, 8.725, 8.07], [8.048, 9.364, 7.606], [1.68, 3.224, 8.138], [7.469, 8.053, 8.405], [3.434, 8.676, 12.339], [3.668, 7.659, 9.81], [3.096, 9.971, 13.403], [6.226, 5.941, 5.596], [8.746, 0.332, 5.475], [5.292, 4.376, 9.054], [5.984, 4.922, 11.944], [8.416, 2.32, 7.249], [6.795, 10.119, 10.184], [4.191, 3.167, 9.186], [5.539, 1.998, 6.025], [4.389, 0.881, 5.755], [10.03, 5.858, 12.053], [10.295, 7.532, 9.912], [7.387, 1.115, 9.563], [3.386, 0.126, 6.796], [2.393, 1.86, 10.42], [0.524, 4.991, 9.775], [2.026, 5.938, 5.959], [5.22, 9.83, 9.736], [2.668, 8.039, 11.065], [6.804, 3.71, 8.937], [6.88, 1.986, 5.102], [7.811, 8.13, 5.337], [4.512, 8.522, 8.783], [0.859, 4.606, 8.255], [6.879, 10.448, 11.754], [1.919, 2.078, 12.019], [1.22, 8.806, 6.449], [0.389, 6.282, 10.755], [5.318, 5.188, 10.427], [9.922, 4.499, 5.712], [8.8, 5.603, 5.317], [1.813, 5.718, 7.56], [5.887, 7.891, 8.264], [8.622, 5.865, 12.895], [2.078, 0.528, 12.609], [2.125, 9.453, 14.602], [4.932, 5.23, 7.715], [3.539, 5.602, 5.494], [1.688, 9.188, 10.55], [3.021, 3.006, 12.704], [0.9, 5.006, 5.196], [5.167, 5.719, 13.063], [0.466, 9.005, 9.474], [7.592, 8.684, 9.919], [8.686, 4.708, 13.977], [4.967, 3.49, 5.801], [1.839, 7.519, 5.706], [8.243, 6.912, 16.331], [8.409, 1.913, 5.678], [7.998, 6.759, 7.553], [3.024, 1.074, 8.04], [6.146, 5.228, 23.382], [7.257, 3.478, 23.092], [6.976, 10.352, 20.212], [9.979, 10.476, 22.894], [8.796, 0.917, 19.978], [7.588, 1.729, 24.906], [5.382, 3.532, 18.769], [4.779, 1.726, 24.858], [9.978, 3.471, 22.89], [3.481, 10.475, 24.481], [1.402, 1.982, 15.216], [2.009, 10.475, 23.089], [7.259, 10.48, 23.092], [2.957, 7.276, 15.91], [0.894, 1.725, 23.371], [0.739, 5.197, 21.272], [0.896, 8.725, 23.374], [2.337, 8.726, 24.904], [2.336, 1.728, 24.897], [8.734, 3.475, 24.479], [0.896, 5.224, 23.372], [3.439, 0.06, 20.899], [3.012, 8.763, 17.385], [1.782, 10.306, 19.727], [6.146, 8.73, 23.38], [8.875, 5.773, 19.762], [2.184, 8.2, 19.039], [9.921, 8.786, 15.545], [4.73, 10.478, 22.898], [5.082, 7.043, 20.746], [3.862, 4.93, 18.113], [8.733, 10.478, 24.481], [7.59, 5.226, 24.908], [0.924, 2.52, 17.125], [10.031, 1.726, 24.85], [4.78, 5.227, 24.857], [2.008, 6.975, 23.09], [6.143, 1.729, 23.381], [4.535, 0.161, 13.597], [0.748, 8.662, 21.354], [3.482, 6.974, 24.482], [3.479, 3.475, 24.481], [10.383, 10.46, 20.786], [9.976, 6.974, 22.89], [4.78, 8.725, 24.854], [4.894, 0.196, 19.712], [2.337, 5.225, 24.902], [3.48, 8.332, 20.604], [4.489, 7.983, 14.997], [8.736, 6.976, 24.482], [7.59, 8.732, 24.907], [0.694, 1.767, 21.33], [5.028, 3.367, 20.71], [3.347, 2.102, 20.901], [4.728, 6.976, 22.897], [10.032, 5.224, 24.847], [4.728, 3.476, 22.898], [2.009, 3.477, 23.085], [10.032, 8.721, 24.85], [6.904, 9.922, 18.337], [5.088, 6.562, 18.878], [6.173, 8.65, 21.211], [0.122, 0.654, 17.027], [9.784, 7.171, 20.69], [3.388, 4.636, 20.224], [7.258, 6.979, 23.097], [0.454, 0.164, 15.041], [1.723, 3.552, 20.648], [0.613, 3.298, 19.079], [8.766, 8.957, 20.501], [6.343, 1.828, 21.206], [2.336, 6.33, 18.151], [6.072, 2.531, 15.71], [0.578, 4.122, 14.043], [1.522, 6.101, 15.29], [10.064, 3.751, 16.479], [8.465, 7.336, 13.63], [7.678, 4.282, 16.083], [8.864, 3.466, 20.598], [5.902, 7.99, 16.983], [0.432, 2.6, 12.08], [4.349, 3.9, 14.48], [4.321, 5.696, 16.343], [7.286, 9.066, 15.152], [4.809, 1.584, 11.491], [0.202, 7.841, 18.935], [10.485, 5.954, 17.342], [9.459, 0.628, 13.922], [2.895, 3.231, 17.405], [9.154, 9.454, 17.799], [5.837, 8.088, 13.123], [9.395, 0.918, 11.488], [5.928, 5.175, 21.276], [4.823, 1.498, 17.473], [6.979, 0.831, 14.232], [7.428, 5.74, 11.808]]}, "structure_after_r2SCAN": {"cell_angstrom": [10.5, 10.5, 30.0], "elements": "Si O Si Si Si O O O O Si O O Si O O O O O Si O O Si O O Si Si O Si O Si O O O O Si O O Si O Si O O O Si Si O Si Si Si O Si O O O Si O O O O O O O O Si O O O O O Si O O Hf O Hf O O O O O O Hf O O O Hf Hf O Hf O O Hf Hf Hf O O Hf O Hf O O Hf Hf Hf O Hf O O O Hf O O Hf Hf Hf O O O O O O Hf O O Hf O O O O O O O O O O Hf O O Hf Hf O O O O O Sr O O O Sr Sr Sr O Sr O O Sr O Sr O O Sr Sr Sr O Sr Sr O", "tags": "000010011100010000011100110110011101101110000110110000111001101111001000221212122212212122222111211121122122221122122121122111222221111112111111111111111111111111111111", "positions_angstrom": [[8.664, 9.329, 6.086], [10.185, 8.838, 6.025], [7.684, 6.596, 5.939], [7.259, 2.282, 8.365], [8.537, 8.127, 15.014], [2.057, 10.131, 6.007], [5.978, 1.662, 7.571], [1.838, 6.696, 11.337], [6.167, 3.381, 12.216], [2.777, 2.36, 8.942], [9.453, 3.037, 5.092], [3.985, 9.291, 7.482], [4.941, 5.082, 6.112], [10.007, 10.267, 9.538], [10.035, 4.465, 7.341], [1.264, 8.725, 8.07], [8.048, 9.364, 7.606], [1.68, 3.224, 8.138], [7.469, 8.053, 8.405], [3.413, 8.698, 12.301], [3.646, 7.663, 9.79], [3.08, 9.991, 13.356], [6.226, 5.941, 5.596], [8.746, 0.332, 5.475], [5.286, 4.377, 9.05], [6.009, 4.95, 11.897], [8.416, 2.32, 7.249], [6.8, 10.112, 10.18], [4.188, 3.164, 9.187], [5.539, 1.998, 6.025], [4.389, 0.881, 5.755], [10.02, 5.897, 12.016], [10.276, 7.558, 9.88], [7.38, 1.112, 9.55], [3.386, 0.126, 6.796], [2.393, 1.818, 10.404], [0.511, 5.008, 9.764], [2.026, 5.938, 5.959], [5.222, 9.818, 9.742], [2.646, 8.059, 11.033], [6.8, 3.712, 8.932], [6.88, 1.986, 5.102], [7.811, 8.13, 5.337], [4.512, 8.522, 8.783], [0.859, 4.606, 8.255], [6.887, 10.455, 11.741], [1.924, 2.096, 11.991], [1.22, 8.806, 6.449], [0.377, 6.313, 10.72], [5.291, 5.21, 10.406], [9.922, 4.499, 5.712], [8.8, 5.603, 5.317], [1.813, 5.718, 7.56], [5.887, 7.891, 8.264], [8.593, 5.95, 12.817], [1.99, 0.549, 12.635], [2.129, 9.445, 14.558], [4.932, 5.23, 7.715], [3.539, 5.602, 5.494], [1.663, 9.212, 10.538], [3.068, 3.001, 12.626], [0.9, 5.006, 5.196], [5.219, 5.744, 13.039], [0.449, 9.032, 9.456], [7.595, 8.679, 9.919], [8.636, 4.818, 13.924], [4.967, 3.49, 5.801], [1.839, 7.519, 5.706], [8.243, 7.013, 16.192], [8.409, 1.913, 5.678], [7.998, 6.759, 7.553], [3.024, 1.074, 8.04], [6.056, 5.284, 23.232], [7.168, 3.534, 22.942], [6.91, 10.42, 20.071], [9.889, 10.531, 22.744], [8.735, 0.982, 19.814], [7.498, 1.785, 24.756], [5.315, 3.61, 18.622], [4.689, 1.781, 24.708], [9.888, 3.527, 22.74], [3.392, 10.531, 24.331], [1.415, 2.071, 15.08], [1.92, 10.53, 22.939], [7.169, 10.536, 22.942], [2.919, 7.43, 15.802], [0.804, 1.781, 23.221], [0.658, 5.24, 21.123], [0.806, 8.781, 23.223], [2.248, 8.782, 24.753], [2.247, 1.784, 24.747], [8.644, 3.531, 24.329], [0.806, 5.28, 23.222], [3.384, 0.126, 20.771], [2.87, 8.915, 17.271], [1.706, 10.386, 19.604], [6.057, 8.785, 23.23], [8.803, 5.842, 19.597], [2.081, 8.309, 18.916], [9.933, 8.873, 15.396], [4.64, 10.534, 22.748], [4.995, 7.109, 20.606], [3.817, 5.03, 17.972], [8.643, 10.533, 24.33], [7.5, 5.282, 24.758], [0.898, 2.615, 16.979], [9.942, 1.782, 24.7], [4.69, 5.283, 24.706], [1.918, 7.031, 22.94], [6.054, 1.784, 23.231], [4.504, 0.21, 13.503], [0.67, 8.708, 21.192], [3.392, 7.03, 24.332], [3.39, 3.531, 24.331], [10.308, 10.528, 20.638], [9.887, 7.03, 22.74], [4.69, 8.781, 24.703], [4.816, 0.263, 19.566], [2.247, 5.281, 24.752], [3.408, 8.406, 20.458], [4.501, 8.118, 14.948], [8.646, 7.032, 24.331], [7.5, 8.788, 24.757], [0.609, 1.833, 21.181], [4.961, 3.435, 20.558], [3.281, 2.164, 20.777], [4.639, 7.032, 22.747], [9.942, 5.279, 24.697], [4.639, 3.531, 22.748], [1.919, 3.533, 22.935], [9.942, 8.776, 24.699], [6.85, 10.013, 18.196], [5.068, 6.636, 18.748], [6.09, 8.712, 21.061], [0.095, 0.755, 16.862], [9.686, 7.247, 20.532], [3.324, 4.704, 20.073], [7.168, 7.035, 22.947], [0.47, 0.256, 14.899], [1.672, 3.607, 20.512], [0.591, 3.346, 18.93], [8.673, 9.03, 20.366], [6.276, 1.884, 21.055], [2.304, 6.451, 18.006], [6.024, 2.621, 15.608], [0.526, 4.216, 13.94], [1.543, 6.195, 15.142], [10.039, 3.84, 16.338], [8.438, 7.44, 13.502], [7.614, 4.37, 16.001], [8.822, 3.528, 20.446], [5.932, 8.024, 16.878], [0.455, 2.673, 12.011], [4.263, 3.996, 14.455], [4.313, 5.816, 16.23], [7.298, 9.176, 15.053], [4.836, 1.63, 11.438], [0.1, 7.925, 18.776], [10.465, 6.073, 17.149], [9.446, 0.745, 13.839], [2.861, 3.356, 17.214], [9.106, 9.59, 17.636], [5.832, 8.166, 13.061], [9.383, 1.013, 11.423], [5.851, 5.234, 21.134], [4.77, 1.558, 17.332], [6.975, 0.942, 14.152], [7.434, 5.786, 11.699]]}, "run_times": ["melt and quench of 2 cells with the learned potential PET-MAD, 64 runs (168 atoms): 3,206 to 5,577 s each on 4 vCPUs (AMD EPYC, Intel Xeon).", "r²SCAN relaxation, 128 runs (168 atoms): 98 to 1,326 s each on 16 vCPUs (AMD EPYC, Intel Xeon).", "HSE06 single point, 4 runs (168 atoms): 426 to 1,154 s each on 16 vCPUs (AMD EPYC, Intel Xeon)."]}